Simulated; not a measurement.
{"formula": "Cs2Rb2BeAs2", "space_group": "R-3m", "property": "relaxed structure and formation energy", "method": {"name": "r²SCAN+rVV10", "program": "dft"}, "notes": ["A learned potential took the relaxation's first steps, and DFT finished it. No distortion of lower symmetry was looked for, except any that an order of spins or orbitals brings, so the crystal may be unstable against one.", "The hull is built from a list of measured and predicted phases of these elements, in the same method. Most of those were relaxed by a learned potential and then loosely by DFT, which in a few left the potential's cell as it was.", "The formation energy is relative to bcc Cs, bcc Rb, hcp Be and grey As.", "Our list of phases has no other structure of this formula, so none was compared."], "caution": "Some of these results are doubtful; see the notes after them.", "values": {"formation_energy_eV_per_atom": -0.552, "energy_above_hull_meV_per_atom": 2, "cohesive_energy_eV_per_atom": 2.44, "band_gap_eV": 1.06, "gap_is_direct": false, "least_direct_gap_eV": 1.27, "density_g_per_cm3": 3.53, "volume_Å3_per_atom": 40.01, "magnetic_order": "none", "dimensions_of_bonding": 3, "is_polar": false, "nearest_neighbours_Å": {"Be–As": 2.07, "Rb–Be": 3.56, "Cs–As": 3.65}, "neighbours": {"Cs": "4 As (1 at 3.65 and 3 at 3.70 Å), 3 Cs at 4.10 Å and 4 Rb (3 at 4.24 and 1 at 4.45 Å) [CsAs₄ tetrahedron]", "Rb": "3 Be at 3.56 Å, 3 As at 3.59 Å, 3 Rb at 3.94 Å and 4 Cs (3 at 4.24 and 1 at 4.45 Å)", "Be": "2 As at 2.07 Å (180° apart) and 6 Rb at 3.56 Å", "As": "1 Be at 2.07 Å, 3 Rb at 3.59 Å and 4 Cs (1 at 3.65 and 3 at 3.70 Å) [AsBeRb₃Cs₄ cube]"}, "lowest_mixture_of_other_formulas": [{"formula": "Cs4BeAs2", "space_group": "R-3m", "share_of_atoms": 0.5, "formation_energy_eV_per_atom": -0.577, "structure_is_by_analogy": true}, {"formula": "Rb4BeAs2", "space_group": "R-3m", "share_of_atoms": 0.5, "formation_energy_eV_per_atom": -0.532, "structure_is_by_analogy": true}], "energy_above_that_mixture_meV_per_atom": 2}, "structure": {"cell": {"a": 5.933, "c": 27.562}, "sites": [["Cs", "6c", 0, 0, 0.2074], ["Rb", "6c", 0, 0, 0.3688], ["Be", "3a", 0, 0, 0], ["As", "6c", 0, 0, 0.075]], "relaxed_in": "r²SCAN+rVV10", "before_relaxation": {"source": "a calculated one from the Open Quantum Materials Database", "space_group": "R-3m", "cell": {"a": 6.048, "c": 27.86}, "sites": [["Cs", "6c", 0, 0, 0.2088], ["Rb", "6c", 0, 0, 0.3728], ["Be", "3a", 0, 0, 0], ["As", "6c", 0, 0, 0.0754]]}}, "notes_on_the_results": {"notes": ["No moments survive from a start with parallel spins.", "The band gap is indirect, from the zone-boundary point k = (0.5, 0, 0.5) to Γ. The least direct gap lies at Γ. Here k is in the reciprocal axes of the conventional cell.", "At its size, the gap in r²SCAN+rVV10 is typically 20 to 40% too narrow, by our tests, and can be under half the real one."], "on_the_method": {"known_error": "On compounds with a large volume per atom in our tests, it missed measured formation enthalpies by 0.06 eV per atom and volumes by 1.7% on average. Its competing phases and elements may have used any of our builds. Put on one zero, their energies agreed within 0.13 meV per atom in nine of ten, but about one magnetic run in fifty ended in another state."}}, "run_times": {"relaxation_and_ground_state": ["The learned potential PET-MAD, first guess at the structure, which DFT may not use (7 atoms): 16 s on 4 vCPUs (Intel Xeon).", "r²SCAN+rVV10 single point (7 atoms, 32 k-points, spin-polarised): 9 s on 4 vCPUs (AMD EPYC).", "r²SCAN+rVV10 relaxation (7 atoms, 32 k-points, 6 steps): 12 s on 4 vCPUs (AMD EPYC).", "r²SCAN+rVV10 relaxation (7 atoms, 196 k-points, 2 steps): 6 s on 16 vCPUs (AMD EPYC).", "r²SCAN+rVV10 single point with band energies, 2 runs (7 atoms, 32 k-points): 8 s (bands at 19 k-points) and 13 s (bands at 40 k-points) on 4 vCPUs (AMD EPYC).", "Together these used 5.5 vCPU-minutes."]}}